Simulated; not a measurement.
{"formula": "BaSbBr", "space_group": "P2_1/m", "property": "plasma frequency and Fermi velocity", "method": {"name": "r²SCAN+rVV10", "program": "The DFT code and BoltzTraP2 26.3.1", "known_error": "In our tests on 28 metals, its plasma frequencies missed the measured ones by 13% in the median and were mostly too high, most of all in the magnets Fe and FeSn, at 1.7 and 2.6 times the measured."}, "notes": ["The remaining notes are on the crystal's structure and ground state.", "The ground state's two gaps alone don't show whether spin–orbit coupling has inverted the bands."], "caution": "Some of these results are doubtful; see the notes after them.", "values": {"plasma_frequency_eV": null, "rms_fermi_velocity_1e5_m_per_s": null, "resistivity_times_mean_free_path_1e-16_ohm_m2": null}, "structure": {"cell": {"a": 4.576, "b": 4.437, "c": 9.991, "beta": 91.29}, "sites": [["Ba", "2e", 0.2369, 0.25, 0.2785], ["Sb", "2e", 0.7094, 0.25, 0.004], ["Br", "2e", 0.2563, 0.25, 0.6182]], "relaxed_in": "r²SCAN+rVV10", "starting_structure": "a calculated one from the Alexandria database"}, "ground_state": {"method": "r²SCAN+rVV10", "program": "dft", "energy_above_hull_meV_per_atom": 0, "magnetic_order": "none"}, "notes_on_the_results": {"notes": ["The sums over the Fermi surface are at 300 K, without spin–orbit coupling. The plasma frequency is Drude's, unscreened. All electrons are taken to have one mean free path λ, which isn't calculated. Correlations that make electrons heavier are left out. The figures below failed a check, so they are only a guide, and aren't given as values.", "The plasma frequency is 0.54 eV along b, 0.34 along a and 0.10 along c, with a root mean square of 0.37. The root-mean-square velocity is 5.93 × 10⁵ m/s. On their own k-mesh, these sums have 0.005 states per eV and atom at the Fermi level.", "The resistivity times λ is 1200 × 10⁻¹⁶ Ω m² along b, 2300 along a and 22000 along c, with a harmonic mean of 2300. A product of over 999 isn't given as a value, since it is only rough, and the k-mesh's noise can make it far too low.", "With under 0.02 states per eV and atom at the Fermi level the sums are unsure, since the k-meshes may miss or misjudge such small pockets of carriers.", "These figures aren't settled: between the two densest k-meshes that were used, the lowest, the middle and the highest plasma frequency differ by 0.05, 0.07 and 0.13 eV, and their root mean square by 24%.", "A plasma frequency under 0.2 eV may be mostly the k-mesh's noise.", "These figures fail our check of the slopes at some points, where the interpolated ones are about 14% too shallow.", "The remaining notes are on the crystal's structure and ground state.", "The ground state's bands, in r²SCAN+rVV10, touch or overlap only slightly, and that functional can close a real gap."]}, "run_times": {"this_property": ["r²SCAN+rVV10 single point with band energies, 17 runs (6 atoms, 120 k-points): from 7 s (bands at 765 k-points) to 61 s (bands at 2,709 k-points) on 16 vCPUs, summing to 8.6 min.", "BoltzTraP2, band interpolation and Boltzmann transport, 4 runs (6 atoms, 2 bands): from 3 s (105 irreducible k-points) to 18 s (2,079 irreducible k-points) on 4 vCPUs (Intel Xeon), summing to 28 s.", "BoltzTraP2, band interpolation and Boltzmann transport, 2 runs (6 atoms, 2 bands): 1.9 min (5,670 irreducible k-points) and 13 min (16,254 irreducible k-points) on 32 vCPUs (AMD EPYC).", "Together these used 10 vCPU-hours."]}}